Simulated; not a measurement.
{"formula": "Na2LiGaP2", "space_group": "Cmce", "property": "spin–orbit splittings at the band edges", "method": {"name": "r²SCAN with spin–orbit coupling", "program": "dft", "known_error": "In our tests on 11 semiconductors with no atom heavier than tellurium, r²SCAN's split-off energies were typically 5% under the measured ones (in Carrier and Wei, arXiv:cond-mat/0403409), while its gaps are usually too narrow, and its spin splittings have had only one test against measurement (Sakano et al., arXiv:1205.3005)."}, "notes": ["The bands, and so the gap, were made self-consistent with spin–orbit coupling, with no atom moved.", "The crystal has an inversion, which with time reversal keeps every level twofold, so no band's spins are split.", "Coordinates of k are in the reciprocal axes of the conventional cell.", "The remaining notes are on the crystal's structure and ground state.", "The gap in r²SCAN is typically 20 to 30% too narrow, by our tests."], "structure": {"cell": {"a": 11.641, "b": 13.576, "c": 5.727}, "sites": [["Na", "8e", 0.25, 0.1792, 0.25], ["Na", "8f", 0, 0.177, 0.7174], ["Li", "8d", 0.381, 0, 0], ["Ga", "8d", 0.132, 0, 0], ["P", "8e", 0.25, 0.3959, 0.25], ["P", "8f", 0, 0.1041, 0.2145]], "relaxed_in": "r²SCAN", "starting_structure": "a calculated one from the Open Quantum Materials Database"}, "values": {"r²SCAN_gap_without_the_coupling_eV": 1.91, "r²SCAN_gap_with_the_coupling_eV": 1.9, "valence_top_at": "Γ", "conduction_bottom_at": "near k = (0.37, 0, 0)", "valence_spin_splitting_meV": 0, "valence_spin_splitting_coefficient_α_eV_Å": 0, "conduction_spin_splitting_meV": 0, "conduction_spin_splitting_coefficient_α_eV_Å": 0}, "ground_state": {"method": "r²SCAN", "program": "dft", "energy_above_hull_meV_per_atom": 0, "magnetic_order": "none"}, "notes_on_the_results": {"notes": ["Without the coupling, neither edge is a threefold level that lies clear of the other bands, so no split-off energy is given."]}, "run_times": {"this_property": ["r²SCAN+SOC single point with band energies (24 atoms, 24 k-points, with a search for the band edges over many further k-points): 33 s on 16 vCPUs (Intel Xeon)."]}}